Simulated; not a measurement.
{"formula": "Co3OF5", "space_group": "Pmn2_1", "property": "Bader charges", "method": {"name": "r²SCAN+U (U = 2.3 eV on Co), with Bader's analysis of the density", "program": "our DFT code", "known_error": "In our tests on over 100 crystals, our DFT code's and VASP's mean charges of an element differed by 0.01 e in the median, and by about 0.3 e at most, in perchlorates, where our DFT code's match a calculation with all the electrons."}, "notes": ["Sites are numbered by element in the order of the structure's list, and are given only where an element's atoms differ by 0.05 e or more.", "A Bader charge is not an oxidation state: in a salt it's usually smaller, and in an alloy it also counts how the atoms share the space.", "Our own script averages the atoms' charges, and gives any maximum of the density on a bond between two like atoms of a non-metal or metalloid to those atoms.", "The remaining notes are on the crystal's structure and ground state.", "In our tests on five chlorides and bromides, the gap in r²SCAN with a U was up to 1.5 eV too narrow. We have tested no fluoride, whose gap may be several eV too narrow.", "r²SCAN+U can choose the wrong magnetic order, or give one to a crystal that really has none."], "values": {"mean_charges_e": {"Co": 1.63, "O": -1.06, "F": -0.77}, "charges_of_unlike_sites_e": {"Co1": 1.8, "Co2": 1.55}, "mean_basin_volumes_Å3": {"Co": 8.7, "O": 13.1, "F": 12.4}}, "structure": {"cell": {"a": 9.417, "b": 4.652, "c": 4.616}, "sites": [["Co", "2a", 0, 0.2114, 0], ["Co", "4b", 0.1604, 0.7502, 0.4606], ["O", "2a", 0, 0.9448, 0.2656], ["F", "2a", 0, 0.5249, 0.6867], ["F", "4b", 0.1652, 0.0518, 0.7717], ["F", "4b", 0.1669, 0.4376, 0.161]], "relaxed_in": "r²SCAN+U (U = 2.3 eV on Co)", "starting_structure": "a calculated one from the Materials Project"}, "ground_state": {"method": "r²SCAN+U", "program": "our DFT code", "energy_above_hull_meV_per_atom": 47, "magnetic_order": "antiferromagnetic", "kind_of_order_is_decided_in_this_method": false}, "run_times": {"this_property": ["Our DFT code, r²SCAN+U single point with Bader charges (18 atoms, 180 k-points, spin-polarised): 73 s on 16 vCPUs (AMD EPYC)."]}}